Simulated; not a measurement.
{"formula": "NaCd2AlS4", "space_group": "I-42m", "property": "effective masses", "method": {"name": "r²SCAN without spin–orbit coupling or phonons, as the bare bands' conductivity masses, averaged over each edge's carriers at 300 K", "program": "The DFT code and BoltzTraP2 26.3.1", "known_error": "In our tests against HSE06 with spin–orbit coupling, r²SCAN's mean masses were 8% off for the electrons of 12 semiconductors and 13% off for the holes of nine, which were mostly too light."}, "notes": ["A carrier's mass is the harmonic mean over directions.", "The distance to the next band is the least at one k-point, among the states within 0.1 eV of the edge.", "Coordinates of k are in the reciprocal axes of the conventional cell.", "The remaining notes are on the crystal's structure and ground state.", "The gap in r²SCAN is typically 20 to 30% too narrow, by our tests."], "structure": {"cell": {"a": 6.074, "c": 10.417}, "sites": [["Na", "2a", 0, 0, 0], ["Cd", "4d", 0, 0.5, 0.25], ["Al", "2b", 0, 0, 0.5], ["S", "8i", 0.2185, 0.2185, 0.3803]], "relaxed_in": "r²SCAN", "starting_structure": "a calculated one from the Alexandria database"}, "values": {"electron_mass_mₑ": 0.24, "electron_masses_by_direction_mₑ": {"in the ab plane": 0.24, "along c": 0.26}, "electron_density_of_states_mass_mₑ": 0.24, "effective_density_of_conduction_states_at_300_K_per_cm3": 2.9e+18, "conduction_bottom_at": "Γ", "distance_to_the_next_conduction_band_eV": 1.52, "hole_mass_mₑ": 1.1, "hole_masses_by_direction_mₑ": {"in the ab plane": 1.3, "along c": 0.79}, "hole_density_of_states_mass_mₑ": 1.6, "effective_density_of_valence_states_at_300_K_per_cm3": 5.2e+19, "valence_top_at": "zone-boundary point k = (0.5, 0.5, 0)", "distance_to_the_next_valence_band_eV": 0.17}, "ground_state": {"method": "r²SCAN", "program": "dft", "energy_above_hull_meV_per_atom": 9, "magnetic_order": "none"}, "run_times": {"this_property": ["r²SCAN single point with band energies, 2 runs (8 atoms, 75 k-points): 17 s (bands at 34 k-points) and 20 s (bands at 48 k-points) on 4 vCPUs (Intel Xeon).", "r²SCAN single point with band energies, 4 runs (8 atoms, 75 k-points): from 9 s to 36 s (both of those: bands at 320 k-points) on 16 vCPUs, summing to 73 s.", "BoltzTraP2, band interpolation and Boltzmann transport (8 atoms, 4 bands, 472 irreducible k-points): 13 s on 4 vCPUs (AMD EPYC).", "Together these used 23 vCPU-minutes."]}}